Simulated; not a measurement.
{"series": "The I1 stacking fault on (0 0 0 1) in hexagonal-diamond crystals", "what_changes": "the crystal", "about": "These values are gathered from the members' own records, and the series may have further members that aren't given here. A pair of members is compared in the methods that have both. The methods disagree on it if two put it in opposite orders, each by more than any stated margin, and it's otherwise too close to tell if one is within that margin. Signs are counted likewise. A percentage is null where the mean size is within the margin. Agreement between methods doesn't show that they're right.", "quantities": [{"quantity": "the fault's energy, in mJ/m²", "methods_and_checks": ["r²SCAN relaxed a member in the DFT code, with plane waves and PAW, and any other functional is a single point on that structure, scaled to its own volume but for HSE06 and TASK. Against measured intrinsic, I2 and single Shockley faults in 20 semiconductors, the median error was 10% (6 mJ/m²) in r²SCAN, 11% in HSE06, 18% in PBEsol and 29% in LDA. r²SCAN missed by a factor of 1.7 to 4.6 in ZnO, where it was low, and in GaN, InN, BeO, ZnS and ZnSe, where it was high. Other stackings' energies weren't checked."], "members": [{"member": "Si", "r2SCAN": -41.6, "HSE06": -39.2, "PBEsol": -34.9, "LDA": -36.7}, {"member": "Ge", "r2SCAN": -44.3, "HSE06": -39.8, "PBEsol": -40.2, "LDA": -42.2}], "agreement": {"margin": 2.0, "all methods": {"on_each_member's_sign": {"agree": 2, "disagree": 0}, "on_each_pair's_order": {"agree": 0, "disagree": 0, "too_close_to_tell": 1}}, "HSE06 against r2SCAN": {"on_each_member's_sign": {"agree": 2, "disagree": 0}, "on_each_pair's_order": {"agree": 0, "disagree": 0, "too_close_to_tell": 1}, "mean_difference": 3.45, "mean_absolute_difference_as_percent_of_the_mean_size": 8.0, "mean_absolute_difference_in_changes_between_members_as_percent_of_their_mean_size": 77.8}, "PBEsol against r2SCAN": {"on_each_member's_sign": {"agree": 2, "disagree": 0}, "on_each_pair's_order": {"agree": 1, "disagree": 0}, "mean_difference": 5.4, "mean_absolute_difference_as_percent_of_the_mean_size": 12.6, "mean_absolute_difference_in_changes_between_members_as_percent_of_their_mean_size": 96.3}, "LDA against r2SCAN": {"on_each_member's_sign": {"agree": 2, "disagree": 0}, "on_each_pair's_order": {"agree": 1, "disagree": 0}, "mean_difference": 3.5, "mean_absolute_difference_as_percent_of_the_mean_size": 8.1, "mean_absolute_difference_in_changes_between_members_as_percent_of_their_mean_size": 103.7}}}, {"quantity": "the narrowing of the gap in the repeated cell, in eV", "methods_and_checks": ["Repeating the fault confines an edge that it doesn't bind, which lessens a narrowing or makes it negative. A lone fault has no such part. r²SCAN relaxed a member in the DFT code, with plane waves and PAW, and any other functional is a single point on that structure, scaled to its own volume but for HSE06 and TASK. Against 12 measured falls of an exciton's energy at stacking faults, HSE06's narrowing had a median error of 23% (0.03 eV). It was within 15% for six of seven faults in 4H-SiC and 78% too large for the (4,1) fault, and 31 to 52% too small in GaN, ZnO and GaAs. Other boundaries' levels weren't checked. Cells half as long again moved five narrowings by 0.02 eV (14%) on average, and more than doubled 3C-SiC's, which is polar."], "members": [{"member": "Si", "HSE06": -0.014, "r2SCAN": -0.014, "TASK": -0.014}, {"member": "Ge", "HSE06": -0.018, "r2SCAN": -0.017, "TASK": -0.017}], "agreement": {"margin": 0.01, "all methods": {"on_each_member's_sign": {"agree": 2, "disagree": 0}, "on_each_pair's_order": {"agree": 0, "disagree": 0, "too_close_to_tell": 1}}, "r2SCAN against HSE06": {"on_each_member's_sign": {"agree": 2, "disagree": 0}, "on_each_pair's_order": {"agree": 0, "disagree": 0, "too_close_to_tell": 1}, "mean_difference": 0.0005, "mean_absolute_difference_as_percent_of_the_mean_size": 3.1, "mean_absolute_difference_in_changes_between_members_as_percent_of_their_mean_size": null}, "TASK against HSE06": {"on_each_member's_sign": {"agree": 2, "disagree": 0}, "on_each_pair's_order": {"agree": 0, "disagree": 0, "too_close_to_tell": 1}, "mean_difference": 0.0005, "mean_absolute_difference_as_percent_of_the_mean_size": 3.1, "mean_absolute_difference_in_changes_between_members_as_percent_of_their_mean_size": null}}}]}